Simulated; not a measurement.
{"formula": "SrCaPd2Ga4", "space_group": "Amm2", "property": "orbital make-up of the electronic states", "method": {"name": "r²SCAN, with Löwdin's projections of the states", "program": "our DFT code", "known_error": "In our tests on 61 crystals, our DFT code and VASP agreed within 0.05 eV on a centre and 1 point on a share nine times in ten, but another choice of orbitals often changes a share by 10 to 60% of itself, and typically moves a centre by 0.1 eV, or by 0.3 for an early metal's d and 0.7 for a metal's p."}, "notes": ["Our DFT code projects the states on free atoms' orbitals, made orthogonal by Löwdin's method, and our own script averages over energy, so counts and shares are approximate.", "A shell's centre is the mean energy of the middle 80% of its filled states, over all its element's atoms, and its marks are the means around their 10% and 90% points. Its count includes its share of the bonds, so a formally empty shell has one too.", "Energies are from the Fermi level, and states are counted down to −12 eV, or −17 for Ga 4s and Ga 4p. A shell may have gaps between its marks, so its centre is a mean and needn't be a level. Weight in a distant band can pull a mark far out, and the centre too.", "Densities of states are of both spins, and are converged to about 5%, except beside narrow peaks and in dips. Those at the Fermi level are averaged over about 0.1 eV, so beside a steep edge they take in its tail.", "The rest of the states lies in shells that aren't named, such as most elements' outer s, or in no orbital, as between the atoms. Most metals' empty p shells aren't projected on, so their neighbours' counts and shares take in part of that weight.", "The empty d shells of Sr and Ca are projected on for the shares, and not for the counts.", "The d shells of Sr and Ca are wide enough to take in part of the neighbours' states, so their weight at the Fermi level can be too high."], "values": {"filled_shells": {"Pd 4d": {"electrons_per_atom": 9.3, "centre_eV": -3.6, "lower_mark_eV": -5.0, "upper_mark_eV": -2.3}, "Ga 4s": {"electrons_per_atom": 1.3, "centre_eV": -6.22, "lower_mark_eV": -8.7, "upper_mark_eV": -1.6}, "Ga 4p": {"electrons_per_atom": 2.4, "centre_eV": -2.65, "lower_mark_eV": -6.6, "upper_mark_eV": -0.4}}, "states_at_the_fermi_level_per_eV_per_atom": 0.44, "mean_states_per_eV_per_atom_in_ranges_from_the_fermi_level": {"−1.5 to 0 eV": 0.44, "−0.3 to 0 eV": 0.4, "0 to 0.3 eV": 0.42, "0 to 1.5 eV": 0.34}, "shares_at_the_fermi_level_percent": {"Ga 4p": 54, "Sr 4d": 11, "Pd 4d": 10, "Ca 3d": 9, "Ga 4s": 8, "the rest": 7}, "states_at_the_fermi_level_per_eV_per_atom_of_its_element": {"Sr 4d": 0.39, "Ca 3d": 0.33, "Pd 4d": 0.18, "Ga 4s": 0.071, "Ga 4p": 0.47}}, "structure": {"cell": {"a": 7.235, "b": 4.248, "c": 10.699}, "sites": [["Sr", "2a", 0, 0, 0], ["Ca", "2b", 0.5, 0, 0.1183], ["Pd", "2a", 0, 0, 0.2762], ["Pd", "2b", 0.5, 0, 0.8421], ["Ga", "4c", 0.1964, 0, 0.7183], ["Ga", "4c", 0.312, 0, 0.3964]], "relaxed_in": "r²SCAN", "starting_structure": "a calculated one from the Open Quantum Materials Database"}, "ground_state": {"method": "r²SCAN", "program": "our DFT code", "energy_above_hull_meV_per_atom": 41, "magnetic_order": "none"}, "notes_on_the_results": {"notes": ["Within 1.5 eV of the Fermi level the density of states, per eV and atom and averaged over about 0.1 eV, is highest (0.60) at −1.00 eV. Within 1.5 eV of the Fermi level it is lowest (0.27) at +1.30 eV."]}, "run_times": {"this_property": ["Our DFT code, r²SCAN single point with density of states, 2 runs (8 atoms, 405 k-points, 2,601-point k-mesh for the density of states): 58 to 74 s each on 16 vCPUs (Intel Xeon).", "Of these, the runs added for the analysis of the shells (methods run: r²SCAN) used 20 vCPU-minutes.", "Of these, the runs added for the analysis of the Fermi level (methods run: r²SCAN) used 15 vCPU-minutes.", "A calculation may also rest on runs that weren't added for it."]}}